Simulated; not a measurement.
{"material": "amorphous SiO₂/largely crystalline HfO₂ with an oxide layer of 75% Ta and 25% Ca", "family": "dipole layers between amorphous silica and largely crystalline hafnia", "design": {"dopant": "Ca", "codopant": "Ta", "share": 75}, "added_cations_1e14_per_cm2": {"Ca": 1.81, "Ta": 5.44}, "method": "Learned potentials made this structure. NEP89 quenched the two films, and PET-MAD relaxed them, and then, with every mass set to 25 u, melted the middle of the stack at 5000 K, held it at 3200 K for 4.5 ps, cooled it to 1400 K in 9 ps and then to 100 K, and relaxed it. r²SCAN at 500 eV (PAW, Γ point, dipole correction) then relaxed it for up to 12 steps, towards 0.12 eV/Å. Atoms tagged 0 stayed where the potentials put them, and those tagged 2 moved as one body. The undoped stacks' and crystalline oxides' values were calculated beforehand in the DFT code, with the same PAW files. A threshold shift is the vacuum step of a blank, which is the same stack with a layer of HfO₂, less this stack's.", "check_against_measurements": "This method missed its check: for six elements, differences between mean shifts were 0.32 V off, where 0.25 was allowed and predicting no change gives 0.44. That supports a large change's direction, and not its size. The other quantities are unchecked. No measured shift was compared for Ca.", "limits": "There is no silicon channel, gate metal or fixed charge, and the layer was put at the interface by hand. The potentials have no explicit long-range electrostatics. PET-MAD's energies favour large dipoles more than r²SCAN's do, so it probably exaggerates differences between layers. The slab's free faces can set its gap. The melt's height is fixed by an assumed volume for each oxide, which the added thickness mostly repeats.", "note": "This is one small glass. Its step scatters from glass to glass by 0.6 to 1.2 V, depending on the layer, so only the mean of many is a prediction. A state's shares are as the DFT code divides it among the atoms, and another division would give other shares.", "zero_of_the_shifts": "The blank only adds HfO₂ to HfO₂, which should shift nothing, yet its vacuum step lies 0.26 ± 0.05 V from that of the stack with no layer, for an unknown cause. So the zero of these shifts is unsure by about that much, and those from the blank were mostly more negative than the measured ones.", "threshold_shift_of_all_cells_V": {"mean": -0.268, "standard_error": 0.07, "cells": 128, "mean_from_the_stack_with_no_layer": -0.003}, "r2SCAN": {"vacuum_step_hafnia_less_silica_eV": -0.637, "slab_gap_eV": 4.112, "highest_filled_state_shares": {"O": 0.94, "Si": 0.0, "Hf": 0.06, "Ta": 0.0, "Ca": 0.0}, "lowest_empty_state_shares": {"O": 0.38, "Si": 0.0, "Hf": 0.47, "Ta": 0.14, "Ca": 0.0}, "threshold_shift_V": -0.097, "largest_force_left_eV_per_angstrom": 0.11, "dopants": {"Ca": {"effective_coordination_number": 4.75, "oxygen_bond_angstrom": 2.366, "share_of_its_oxygens_on_Si": 0.0, "share_of_its_oxygens_on_Hf": 0.56}, "Ta": {"effective_coordination_number": 4.84, "oxygen_bond_angstrom": 1.926, "share_of_its_oxygens_on_Si": 0.2, "share_of_its_oxygens_on_Hf": 0.52}}, "Si_O_Si_bridges": 45, "oxygens_on_one_Si": 6, "O_O_bonds": 0}, "structure_from_the_learned_potentials": {"cell_angstrom": [10.5, 10.5, 30.0], "elements": "O O Si O O O O O O O Si O O O Si Si O O Si Si O O Si Si O O Si O Si Si O Si Si Si Si Si O Si Si O Si O Si O O O O O Si O O O O O O Si O O O O O O O Si O O Si O O O O O O Hf Hf Hf O O O Hf O O O O O Hf O O O Hf Hf Hf O O O Hf O O O O O Hf O O O O O O O Hf O O O O Hf O Hf O O Hf Hf O O O Hf O O O O O Hf O Hf Hf Hf Hf O Hf O O O Hf O Hf Ta O Ta O O Ca O O O Ta O O O O O O O O O Ta O O Ta Ca Ta", "tags": "1010001011010010111101101000001110001111111110101111000010000010000101112211222121112211111212222121121221212212111112122111222222211112111222211111111111111111111111111", "positions_angstrom": [[8.404, 9.006, 10.187], [10.096, 2.97, 6.31], [2.976, 0.734, 12.299], [10.276, 7.886, 8.433], [8.275, 9.634, 7.79], [0.673, 5.413, 7.552], [7.936, 3.578, 10.637], [6.567, 9.819, 5.645], [1.119, 6.21, 9.981], [9.061, 2.583, 13.339], [7.968, 6.648, 6.659], [4.022, 4.831, 13.2], [10.433, 0.871, 7.855], [6.603, 4.826, 8.651], [6.855, 7.047, 12.015], [10.237, 1.318, 6.3], [5.518, 4.43, 11.054], [0.222, 8.315, 14.475], [0.193, 0.444, 11.197], [1.372, 4.927, 10.926], [8.426, 7.992, 5.803], [3.706, 1.81, 11.316], [5.515, 4.568, 12.682], [3.906, 7.888, 8.209], [3.358, 7.058, 11.795], [9.047, 0.356, 5.676], [1.273, 0.52, 8.686], [5.052, 3.951, 6.83], [8.095, 9.594, 6.177], [8.754, 8.41, 8.742], [7.359, 6.209, 10.717], [4.135, 8.386, 11.299], [3.178, 2.586, 9.991], [2.573, 0.771, 6.146], [4.541, 2.48, 7.28], [5.128, 10.182, 6.31], [3.487, 9.734, 11.922], [3.461, 0.128, 15.171], [8.375, 9.406, 11.769], [8.103, 7.955, 12.442], [6.872, 4.752, 10.215], [5.681, 8.131, 11.712], [2.98, 6.066, 13.018], [2.646, 4.08, 10.366], [1.597, 5.335, 12.506], [2.347, 10.496, 7.581], [9.863, 9.93, 12.116], [4.578, 6.407, 8.06], [9.468, 3.178, 10.25], [0.037, 4.029, 11.115], [7.428, 0.204, 12.176], [9.726, 1.613, 10.582], [7.896, 7.128, 8.228], [5.435, 1.147, 6.992], [3.135, 2.264, 6.484], [9.962, 4.317, 7.272], [1.389, 1.012, 12.093], [4.354, 2.448, 8.887], [2.32, 7.533, 7.97], [6.473, 6.124, 6.302], [8.878, 5.3, 6.549], [1.109, 0.936, 5.465], [4.059, 8.497, 9.692], [0.96, 6.769, 8.446], [9.624, 3.639, 8.719], [4.681, 8.892, 7.195], [5.628, 5.337, 7.453], [1.864, 1.88, 9.349], [3.78, 10.468, 5.386], [2.346, 9.492, 15.436], [3.209, 1.047, 13.844], [0.85, 10.104, 9.941], [5.808, 5.641, 22.603], [7.063, 2.139, 24.184], [8.364, 5.833, 20.508], [2.958, 2.153, 20.708], [8.532, 5.643, 22.79], [5.809, 2.14, 22.602], [5.771, 0.39, 24.559], [1.303, 5.706, 20.453], [5.77, 7.396, 24.559], [5.441, 6.542, 18.861], [3.629, 4.002, 17.564], [9.24, 3.744, 20.921], [0.516, 3.892, 24.551], [9.648, 7.392, 23.078], [7.201, 1.362, 15.062], [8.49, 6.1, 18.514], [3.445, 1.802, 18.846], [6.598, 9.903, 15.824], [5.079, 0.681, 18.955], [7.065, 9.138, 24.184], [6.798, 0.276, 20.212], [3.284, 2.142, 22.799], [5.812, 9.136, 22.601], [9.646, 3.891, 23.076], [0.517, 0.391, 24.552], [4.71, 9.228, 18.936], [8.533, 9.14, 22.791], [4.3, 3.67, 20.918], [6.168, 3.189, 13.212], [4.396, 7.394, 23.089], [10.141, 9.526, 18.885], [8.213, 7.39, 24.608], [2.958, 3.892, 24.611], [3.148, 5.614, 19.639], [5.77, 3.894, 24.56], [5.964, 2.598, 19.009], [8.211, 3.892, 24.603], [1.808, 9.14, 24.184], [0.83, 5.759, 15.688], [0.516, 7.391, 24.552], [8.722, 9.878, 16.741], [7.347, 8.503, 18.816], [7.297, 2.53, 20.555], [1.858, 7.823, 20.124], [8.325, 10.244, 18.724], [0.559, 5.636, 22.595], [0.139, 7.764, 16.963], [1.81, 5.639, 24.183], [7.065, 5.642, 24.184], [1.452, 3.605, 20.612], [4.319, 0.616, 20.973], [1.509, 0.705, 20.416], [9.646, 0.392, 23.078], [3.281, 9.144, 22.799], [2.957, 0.392, 24.614], [3.282, 5.643, 22.797], [0.556, 2.139, 22.597], [8.212, 0.39, 24.606], [4.397, 0.392, 23.09], [7.333, 7.296, 21.158], [6.124, 8.683, 20.547], [0.635, 9.4, 20.488], [3.576, 7.542, 19.105], [4.398, 3.894, 23.087], [10.023, 7.036, 20.917], [4.907, 4.504, 19.088], [6.561, 0.501, 17.538], [0.558, 9.137, 22.597], [8.529, 2.141, 22.79], [1.81, 2.141, 24.183], [2.956, 7.392, 24.612], [10.486, 2.181, 20.03], [9.259, 8.437, 15.571], [6.162, 7.993, 16.41], [2.444, 2.606, 17.141], [6.354, 4.898, 17.231], [7.894, 9.169, 14.51], [7.466, 2.852, 17.032], [4.486, 7.648, 21.016], [3.536, 1.097, 16.478], [9.336, 4.114, 16.443], [7.469, 1.795, 13.304], [6.841, 4.458, 20.272], [8.476, 6.737, 16.085], [2.843, 7.452, 17.238], [6.388, 5.902, 13.079], [0.889, 2.35, 18.241], [2.818, 6.886, 14.361], [4.896, 9.976, 14.899], [8.605, 1.968, 19.047], [0.445, 5.353, 18.722], [1.742, 7.679, 15.748], [9.569, 0.447, 20.967], [1.694, 2.971, 15.541], [6.856, 6.69, 17.526], [0.199, 3.946, 14.354], [10.029, 5.698, 17.091]]}, "structure_after_r2SCAN": {"cell_angstrom": [10.5, 10.5, 30.0], "elements": "O O Si O O O O O O O Si O O O Si Si O O Si Si O O Si Si O O Si O Si Si O Si Si Si Si Si O Si Si O Si O Si O O O O O Si O O O O O O Si O O O O O O O Si O O Si O O O O O O Hf Hf Hf O O O Hf O O O O O Hf O O O Hf Hf Hf O O O Hf O O O O O Hf O O O O O O O Hf O O O O Hf O Hf O O Hf Hf O O O Hf O O O O O Hf O Hf Hf Hf Hf O Hf O O O Hf O Hf Ta O Ta O O Ca O O O Ta O O O O O O O O O Ta O O Ta Ca Ta", "tags": "1010001011010010111101101000001110001111111110101111000010000010000101112211222121112211111212222121121221212212111112122111222222211112111222211111111111111111111111111", "positions_angstrom": [[8.418, 9.007, 10.195], [10.096, 2.97, 6.31], [3.066, 0.685, 12.336], [10.276, 7.886, 8.433], [8.275, 9.634, 7.79], [0.673, 5.413, 7.552], [7.967, 3.516, 10.622], [6.567, 9.819, 5.645], [1.15, 6.212, 9.979], [9.164, 2.566, 13.445], [7.968, 6.648, 6.659], [4.097, 4.78, 13.213], [10.433, 0.871, 7.855], [6.603, 4.826, 8.651], [6.942, 7.003, 12.001], [10.237, 1.318, 6.3], [5.579, 4.397, 11.077], [0.401, 8.258, 14.645], [0.262, 0.409, 11.218], [1.406, 4.934, 10.937], [8.426, 7.992, 5.803], [3.732, 1.797, 11.34], [5.596, 4.529, 12.707], [3.906, 7.888, 8.209], [3.448, 7.044, 11.86], [9.047, 0.356, 5.676], [1.273, 0.52, 8.686], [5.052, 3.951, 6.83], [8.095, 9.594, 6.177], [8.754, 8.41, 8.742], [7.471, 6.141, 10.726], [4.215, 8.348, 11.3], [3.193, 2.571, 10.013], [2.573, 0.771, 6.146], [4.541, 2.48, 7.28], [5.128, 10.182, 6.31], [3.622, 9.712, 11.931], [3.633, 0.062, 15.24], [8.433, 9.383, 11.792], [8.164, 7.932, 12.46], [6.918, 4.707, 10.213], [5.775, 8.074, 11.632], [3.057, 6.024, 13.056], [2.668, 4.069, 10.37], [1.669, 5.334, 12.508], [2.347, 10.496, 7.581], [9.935, 9.875, 12.115], [4.578, 6.407, 8.06], [9.513, 3.162, 10.255], [0.066, 4.045, 11.098], [7.519, 0.172, 12.272], [9.808, 1.606, 10.622], [7.896, 7.128, 8.228], [5.435, 1.147, 6.992], [3.135, 2.264, 6.484], [9.962, 4.317, 7.272], [1.472, 0.92, 12.128], [4.354, 2.448, 8.887], [2.32, 7.533, 7.97], [6.473, 6.124, 6.302], [8.878, 5.3, 6.549], [1.109, 0.936, 5.465], [4.063, 8.47, 9.699], [0.96, 6.769, 8.446], [9.624, 3.639, 8.719], [4.681, 8.892, 7.195], [5.628, 5.337, 7.453], [1.878, 1.867, 9.363], [3.78, 10.468, 5.386], [2.58, 9.376, 15.535], [3.308, 0.943, 13.896], [0.879, 10.086, 9.933], [6.072, 5.526, 22.798], [7.327, 2.025, 24.379], [8.588, 5.716, 20.713], [3.192, 2.028, 20.905], [8.796, 5.529, 22.985], [6.073, 2.025, 22.797], [6.035, 0.276, 24.754], [1.542, 5.59, 20.65], [6.034, 7.281, 24.754], [5.662, 6.472, 19.071], [3.869, 3.871, 17.787], [9.472, 3.623, 21.114], [0.78, 3.777, 24.746], [9.912, 7.277, 23.272], [7.369, 1.304, 15.154], [8.692, 6.031, 18.723], [3.646, 1.642, 19.024], [6.773, 9.828, 15.936], [5.3, 0.572, 19.142], [7.329, 9.023, 24.379], [7.032, 0.169, 20.375], [3.548, 2.028, 22.994], [6.076, 9.022, 22.796], [9.91, 3.777, 23.271], [0.781, 0.276, 24.747], [4.917, 9.126, 19.131], [8.797, 9.026, 22.986], [4.533, 3.549, 21.102], [6.267, 3.171, 13.277], [4.66, 7.28, 23.284], [10.335, 9.446, 19.068], [8.477, 7.275, 24.802], [3.222, 3.777, 24.806], [3.382, 5.525, 19.838], [6.034, 3.779, 24.754], [6.192, 2.491, 19.204], [8.475, 3.777, 24.798], [2.072, 9.026, 24.379], [0.991, 5.692, 15.871], [0.78, 7.277, 24.747], [8.942, 9.876, 16.863], [7.554, 8.413, 18.959], [7.523, 2.405, 20.753], [2.071, 7.734, 20.281], [8.531, 10.161, 18.857], [0.823, 5.521, 22.79], [0.358, 7.695, 17.141], [2.074, 5.525, 24.378], [7.329, 5.527, 24.379], [1.684, 3.493, 20.791], [4.571, 0.51, 21.165], [1.734, 0.584, 20.609], [9.91, 0.278, 23.273], [3.545, 9.029, 22.994], [3.221, 0.278, 24.809], [3.546, 5.528, 22.992], [0.82, 2.025, 22.792], [8.476, 0.276, 24.801], [4.661, 0.278, 23.285], [7.566, 7.194, 21.327], [6.345, 8.573, 20.737], [0.837, 9.292, 20.671], [3.781, 7.451, 19.281], [4.662, 3.779, 23.282], [10.261, 6.919, 21.118], [5.145, 4.423, 19.306], [6.741, 0.408, 17.671], [0.822, 9.022, 22.792], [8.793, 2.026, 22.985], [2.074, 2.026, 24.378], [3.22, 7.277, 24.807], [10.72, 2.066, 20.215], [9.46, 8.383, 15.761], [6.34, 7.95, 16.598], [2.662, 2.506, 17.334], [6.579, 4.837, 17.459], [8.066, 9.001, 14.666], [7.646, 2.775, 17.236], [4.71, 7.551, 21.205], [3.677, 1.018, 16.556], [9.519, 4.064, 16.654], [7.574, 1.775, 13.4], [7.075, 4.343, 20.473], [8.669, 6.687, 16.304], [3.069, 7.348, 17.378], [6.465, 5.875, 13.077], [1.103, 2.223, 18.422], [2.921, 6.782, 14.44], [5.101, 9.976, 14.967], [8.828, 1.847, 19.232], [0.658, 5.262, 18.92], [1.949, 7.58, 15.904], [9.806, 0.35, 21.178], [1.881, 2.942, 15.766], [7.058, 6.65, 17.722], [0.301, 3.851, 14.635], [10.222, 5.647, 17.315]]}, "run_times": ["melt and quench of 2 cells with the learned potential PET-MAD, 64 runs (169 atoms): 2,121 to 4,996 s each on 4 vCPUs (AMD EPYC, Intel Xeon).", "r²SCAN relaxation, 128 runs (169 atoms): 104 to 1,045 s each on 16 vCPUs (AMD EPYC, Intel Xeon).", "HSE06 single point, 4 runs (169 atoms): 406 to 755 s each on 16 vCPUs (AMD EPYC)."]}